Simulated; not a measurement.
{"property": "core-level binding energies and their shifts (XPS)", "surface": "bare amorphous Al₂O₃", "species": "AlMe2Cl (chlorodimethylaluminium), adsorbed whole. Its Al is bonded to 1 O of the surface; its Cl is bonded to 1 Al of the surface.", "structure_from": "r²SCAN+rVV10 in our DFT code relaxed it, after a search with a learned potential. It's the lowest structure found in which the adsorbate stays whole, but the search also met a lower product of a reaction. In that functional it lies at -2.85 eV from the clean slab and the free adsorbate.", "series": ["Core levels after adsorption of the methylaluminium chlorides on bare amorphous Al₂O₃, changing the number of Cl", "Core levels after adsorption of compounds of Al on bare amorphous Al₂O₃, changing the ligands", "Core levels after adsorption of AlMe2Cl on bare Al₂O₃, changing its form and face", "Core levels after adsorption of AlMe2Cl on amorphous Al₂O₃, changing how the surface is ended"], "slab": "The slab was cut from a glass that the learned potential PET-MAD-S 1.6 quenched from the melt, and that r²SCAN+rVV10 relaxed to zero stress. Its lower part is held, and carries three split water molecules. That potential placed the water, and annealed the slab, and r²SCAN+rVV10 then chose among several forms. Here its cell has 37 Al, 57 O, 12 H, 2 C and Cl in all, on 1.11 nm², which makes 0.90 of the added species per nm². This is one patch of 1.1 nm² of one glass, whose sites differ from each other and from other patches'.", "definition": "A binding energy is the energy that takes one electron out of that atom's core shell, with the other electrons relaxed and the nuclei held, as in the main line of an X-ray photoelectron spectrum (XPS). It counts from the clean face's vacuum level, with the substrate's own lines held where they are on the clean face, as spectra are aligned in practice. A measured spectrum counts from the sample's Fermi level, and so lies several eV lower, so it's the distances between the lines here, the substrate's included, that compare with one. A shift is this line less the other, so that a positive one is a higher binding energy. Its initial-state part is the change in the depth of the shell's Kohn–Sham level without a hole, and its final-state part is the rest, which is negative where the hole is better screened. Satellites, multiplets and vibrations are left out.", "method": "Plane-wave PAW DFT in VASP 6.6.1, in r²SCAN, HSE06 and PBEsol, all on that one structure, with a cutoff of 450 eV, real-space projectors, Gaussian smearing of 0.05 eV, the Γ point, and the Coulomb kernel cut off across the vacuum. The PAW files are Al_GW, O, H, C and Cl_GW. Each energy is the difference of two self-consistent total energies, with and without the hole (ΔSCF). The hole is spherical and has no spin, and the rest of the core is frozen. The runs have no spin. The electron leaves the slab. Our own classical correction turns the thin slab, with a hole in every cell, into a thick solid with one hole. It treats the hole as a charge in a layered dielectric (after Komsa and Pasquarello, Phys. Rev. Lett. 110, 095505, 2013), whose permittivity is the slab's own answer to a field in r²SCAN. With a hole the bands' fillings are held, with few or no empty bands, so VASP's warnings of too few bands and of their order are expected. The energy is minimised until a step gains under 3 meV, or for at most 16 steps (twice, if those still gain over 30), in PBEsol from the ground state's orbitals, and then in each other functional from the last one's. That aims at the state which grows out of the ground state, though where the hole pulls an empty level down, electrons can drift into it. Charges are Bader's, from critic2, and count the hole's own. They're only a rough guide to a shift, since a hole makes its atom's basin swell, and the border between two atoms of one element moves easily. So a species' gain of Bader electrons overstates what the hole draws from the slab, most of all where its atom is bonded to the surface. A bond here is a distance within about 0.4 Å of the sum of two covalent radii.", "scale": "The calculation gives only differences, so each functional is made to match one measured line of each element, which no shift depends on: Al 2p3/2 at 72.7 eV from the Fermi level in aluminium (as given by Preobrajenski et al., 2021), with HSE06 made to match r²SCAN on AlCl3 gas instead; Cl 2p3/2 at 207.39 eV in HCl gas (as given by Beach, 1985); C 1s at 290.84 eV in CH4 gas (as given by Wang and Chong, 2025); O 1s at 539.9 eV in H2O gas (as given by Ozaki et al., 2016). ", "known_errors": "Our lab check was on OH, water and small molecules on oxides, half of them on TiO₂. r²SCAN missed 14 measured shifts between two lines of one element in one sample by 0.30 eV on average, or 11% of their mean size (HSE06 by 0.31 eV and PBEsol by 0.29 eV), and by 1.1 at most, and had the right sign in 14 of the 14 of 0.2 eV or more. It missed 4 distances between lines of unlike elements by 0.34 eV on average, or 0.16% (HSE06 by 0.26 eV and PBEsol by 0.53 eV), and by 0.5 at most. That met our own marks. It had no case like this one, with such a species on this sort of substrate, so these values' errors may be larger. The scale of Al is set in a metallic crystal, and carries over to other materials less well. On such scales r²SCAN's binding energies of gases were off from measurements by -0.1 to +0.1 eV for Sn, -1.2 to -0.3 eV for Ti, -1.1 to -0.3 eV for Cr, +0.3 to +0.4 eV for Fe and +0.2 to +0.9 eV for Co (at most 0.3%), and no other element was tested. A distance between such a line and another element's has that error too, and shifts between like compounds should be surer. On the molecules by which we chose the PAW files, r²SCAN's shifts differed on average from those of all-electron PySCF, whose whole core relaxes, by 0.15 eV for Al (6%; 6 molecules; 0.09 eV in the final-state part alone), 0.09 eV for Cl (3%; 7 molecules; 0.03 eV in the final-state part alone), 0.05 eV for C (1%; 10 molecules; 0.03 eV in the final-state part alone) and 0.03 eV for O (2%; 8 molecules; 0.05 eV in the final-state part alone). In tests on a few insulators and semiconductors, a line moved by 0.03 eV on average and 0.16 at most with the holes twice as far apart, at the same coverage (21 holes, in PBEsol); by 0.03 eV on average and 0.10 at most with a thicker slab (9 holes, in PBEsol); by 0.01 eV on average and 0.08 at most with a finer k-mesh (15 holes, in PBEsol); by 0.03 eV on average and 0.13 at most with a cutoff of 600 eV and exact projectors (9 holes, in r²SCAN). Between our thin slabs of one compound, the distance of the substrate's own lines from each other varies by up to about 0.4 eV (0.7 in SrTiO₃). No shift of a surface species from a free molecule was checked against measurements, and such a one also has the error of the face's vacuum level. The lines are for this coverage, and include the field of the species in the other cells. In three PBEsol tests outside metals, a quarter of the coverage moved a line by 0.14 to 0.37 eV, or 14 to 27% of the species' change to the vacuum level. A line also depends on its structure: bonds 0.02 Å shorter moved one molecule's Hf 4f by 0.22 eV.", "substrate": {"about": "Its own lines are of a hole on one atom near the clean slab's middle, which is only 4 Å under its outermost atoms, moved by their initial-state shifts to the mean of that element's atoms there.", "binding_energy_eV": {"Al 2p3/2": {"r²SCAN": 80.01, "HSE06": 79.96, "PBEsol": 79.77}, "O 1s": {"r²SCAN": 536.87, "HSE06": 536.83, "PBEsol": 536.89}}, "standard_deviation_of_those_atoms'_levels_in_r²SCAN_eV": {"Al": 0.31, "O": 0.49}, "electronic_permittivity_in_the_slab's_middle_in_r²SCAN": 2.8, "change_of_the_vacuum_level_from_the_clean_face's_in_r²SCAN_eV": -0.02}, "lines": [{"line": "Al 2p3/2", "atom": "Al1", "which_is": "Al in AlMe2Cl, bonded to 2 C and Cl, and to O of the surface", "atoms_like_it_with_itself": 1, "bond_lengths_ang": {"C": [1.94, 1.95], "Cl": [2.41], "surface O": [1.81]}, "height_over_the_clean_face's_outermost_heavy_atom_ang": 1.7, "binding_energy_eV": {"r²SCAN": 79.15, "HSE06": 79.11, "PBEsol": 79.01}, "shifts": [{"from": "the substrate's own line", "eV": {"r²SCAN": -0.87, "HSE06": -0.86, "PBEsol": -0.76}, "initial-state_part_in_r²SCAN_eV": -1.06, "final-state_part_in_r²SCAN_eV": 0.19}, {"from": "free AlMe2Cl's Al bonded to 2 C and Cl", "eV": {"r²SCAN": -1.31, "HSE06": -1.33, "PBEsol": -1.36}, "initial-state_part_in_r²SCAN_eV": -0.46, "final-state_part_in_r²SCAN_eV": -0.85}], "in_r²SCAN": {"bader_charge_without_and_with_the_hole_e": [2.32, 2.45], "species'_gain_of_bader_electrons_with_the_hole": 0.15, "correction_for_the_hole's_images_already_included_eV": 3.1}}, {"line": "Cl 2p3/2", "atom": "Cl2", "which_is": "Cl in AlMe2Cl, bonded to Al, and to Al of the surface", "atoms_like_it_with_itself": 1, "bond_lengths_ang": {"Al": [2.41], "surface Al": [2.25]}, "height_over_the_clean_face's_outermost_heavy_atom_ang": 2.0, "binding_energy_eV": {"r²SCAN": 205.45, "HSE06": 205.44, "PBEsol": 205.4}, "shifts": [{"from": "free AlMe2Cl's Cl bonded to Al", "eV": {"r²SCAN": 0.1, "HSE06": 0.11, "PBEsol": 0.04}, "initial-state_part_in_r²SCAN_eV": 1.01, "final-state_part_in_r²SCAN_eV": -0.91}], "in_r²SCAN": {"bader_charge_without_and_with_the_hole_e": [-0.84, -0.02], "species'_gain_of_bader_electrons_with_the_hole": 0.12, "correction_for_the_hole's_images_already_included_eV": 3.09}}, {"line": "C 1s", "atom": "C3", "which_is": "C in AlMe2Cl, bonded to 3 H and Al", "atoms_like_it_with_itself": 2, "bond_lengths_ang": {"H": [1.09, 1.09, 1.1], "Al": [1.94]}, "height_over_the_clean_face's_outermost_heavy_atom_ang": 2.3, "binding_energy_eV": {"r²SCAN": 288.86, "HSE06": 288.9, "PBEsol": 288.92}, "shifts": [{"from": "free AlMe2Cl's C bonded to 3 H and Al", "eV": {"r²SCAN": -1.05, "HSE06": -1.04, "PBEsol": -1.08}, "initial-state_part_in_r²SCAN_eV": -0.36, "final-state_part_in_r²SCAN_eV": -0.69}], "in_r²SCAN": {"bader_charge_without_and_with_the_hole_e": [-0.75, -1.4], "species'_gain_of_bader_electrons_with_the_hole": 0.06, "range_of_the_like_atoms'_initial-state_shifts_from_this_one_eV": [0.0, 0.2], "correction_for_the_hole's_images_already_included_eV": 3.17}}, {"line": "O 1s", "atom": "O4", "which_is": "surface O bonded to 2 Al, and to Al of the species", "atoms_like_it_with_itself": 1, "bond_lengths_ang": {"Al": [1.76, 1.85], "species Al": [1.81]}, "height_over_the_clean_face's_outermost_heavy_atom_ang": 0.0, "binding_energy_eV": {"r²SCAN": 536.89, "HSE06": 536.86, "PBEsol": 536.93}, "shifts": [{"from": "the substrate's own line", "eV": {"r²SCAN": 0.02, "HSE06": 0.03, "PBEsol": 0.04}, "initial-state_part_in_r²SCAN_eV": -0.12, "final-state_part_in_r²SCAN_eV": 0.14}], "in_r²SCAN": {"bader_charge_without_and_with_the_hole_e": [-1.67, -0.95], "correction_for_the_hole's_images_already_included_eV": 2.91}}, {"line": "Al 2p3/2", "atom": "Al5", "which_is": "surface Al bonded to 3 O, and to Cl of the species", "atoms_like_it_with_itself": 1, "bond_lengths_ang": {"O": [1.69, 1.76, 1.77], "species Cl": [2.25]}, "height_over_the_clean_face's_outermost_heavy_atom_ang": -0.2, "binding_energy_eV": {"r²SCAN": 80.04, "HSE06": 80.0, "PBEsol": 79.82}, "shifts": [{"from": "the substrate's own line", "eV": {"r²SCAN": 0.02, "HSE06": 0.03, "PBEsol": 0.05}, "initial-state_part_in_r²SCAN_eV": -0.16, "final-state_part_in_r²SCAN_eV": 0.18}], "in_r²SCAN": {"bader_charge_without_and_with_the_hole_e": [2.46, 2.88], "correction_for_the_hole's_images_already_included_eV": 2.86}}], "agreement_of_the_functionals": {"shifts_whose_sign_they_agree_on": 3, "shifts_whose_sign_they_disagree_on": 0, "other_shifts_within_0.1_eV_of_zero_in_one_or_more": 3, "their_mean_span": "0.05 eV, or 10% of the shifts' mean size"}, "clean_face's_top_atoms'_binding_energies_in_r²SCAN_eV": ["O bonded to 3 Al, 0.7 Å deep: 536.45", "O bonded to 3 Al, 1.3 Å deep: 537.56", "Al bonded to 4 O, 1.8 Å deep: 80.06", "O bonded to 2 Al, 1.2 Å deep: 535.84", "O bonded to 2 Al, 0.9 Å deep: 536.95", "Al bonded to 5 O, 0.9 Å deep: 79.80", "Al bonded to 5 O, 2.2 Å deep: 80.39", "Al bonded to 3 O, 0.5 Å deep: 79.98"], "structure": {"about": "In Å, with z along the outward normal. The atoms with lines are numbered, and the rest of the species and the slab's nearest atoms follow.", "cell_ang": [[10.363, 0.0, 0.0], [-0.074, 10.699, 0.0], [0.0, 0.0, 24.0]], "atoms": ["Al1 0.00 0.00 0.00", "Cl2 2.34 -0.52 0.28", "C3 -0.19 1.86 0.52", "O4 0.34 -0.21 -1.76", "Al5 2.10 -0.17 -1.92", "C -1.12 -1.49 0.59", "H -0.63 -2.45 0.44", "H -2.08 -1.52 0.06", "H -1.37 -1.41 1.65", "H -0.08 2.02 1.59", "H -1.19 2.24 0.25", "H 0.54 2.50 0.02", "O 3.06 1.12 -2.44", "O 2.66 -1.48 -2.97", "Al -0.73 -1.35 -2.75", "O -1.97 0.04 -2.96", "O 0.28 -2.79 -2.41", "O 0.13 -1.19 -4.33", "Al 1.49 -2.39 -3.94", "Al 4.34 -1.65 -3.43", "O -2.33 -2.39 -2.93", "Al 4.63 1.34 -3.10", "O 0.13 2.01 -4.05", "Al -1.51 1.30 -4.01", "O 0.20 4.63 -2.65", "O 2.06 0.30 -5.34", "O 5.47 -0.32 -2.93"]}, "run_times": ["the ground state of a slab in VASP, in PBEsol and then r²SCAN and then HSE06, with its answer to a field (109 atoms): 565 s on 16 vCPUs (AMD EPYC).", "a core hole of a slab in VASP, in PBEsol and then r²SCAN and then HSE06, 5 runs (109 atoms): 353 to 532 s each on 16 vCPUs (AMD EPYC, Intel Xeon)."]}